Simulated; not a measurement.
{"material": "amorphous SiO₂/largely crystalline HfO₂ with an oxide layer of 50% Li and 50% Sc", "family": "dipole layers between amorphous silica and largely crystalline hafnia", "design": {"dopant": "Sc", "codopant": "Li", "share": 50}, "added_cations_1e14_per_cm2": {"Li": 3.63, "Sc": 3.63}, "method": "Learned potentials made this structure. NEP89 quenched the two films, and PET-MAD relaxed them, and then, with every mass set to 25 u, melted the middle of the stack at 5000 K, held it at 3200 K for 4.5 ps, cooled it to 1400 K in 9 ps and then to 100 K, and relaxed it. r²SCAN at 500 eV (PAW, Γ point, dipole correction) then relaxed it for up to 12 steps, towards 0.12 eV/Å. Atoms tagged 0 stayed where the potentials put them, and those tagged 2 moved as one body. The undoped stacks' and crystalline oxides' values were calculated beforehand in the DFT code, with the same PAW files. A threshold shift is the vacuum step of a blank, which is the same stack with a layer of HfO₂, less this stack's.", "check_against_measurements": "This method missed its check: for six elements, differences between mean shifts were 0.32 V off, where 0.25 was allowed and predicting no change gives 0.44. That supports a large change's direction, and not its size. The other quantities are unchecked. No measured shift was compared for Li. Measured with Sc alone, in other stacks: −0.05 V for a whole film of its oxide, with fixed charge taken out (Adachi et al., ECS Transactions 11(4), 157, 2007).", "limits": "There is no silicon channel, gate metal or fixed charge, and the layer was put at the interface by hand. The potentials have no explicit long-range electrostatics. PET-MAD's energies favour large dipoles more than r²SCAN's do, so it probably exaggerates differences between layers. The slab's free faces can set its gap. The melt's height is fixed by an assumed volume for each oxide, which the added thickness mostly repeats.", "note": "This is one small glass. Its step scatters from glass to glass by 0.6 to 1.2 V, depending on the layer, so only the mean of many is a prediction. A state's shares are as the DFT code divides it among the atoms, and another division would give other shares.", "zero_of_the_shifts": "The blank only adds HfO₂ to HfO₂, which should shift nothing, yet its vacuum step lies 0.26 ± 0.05 V from that of the stack with no layer, for an unknown cause. So the zero of these shifts is unsure by about that much, and those from the blank were mostly more negative than the measured ones.", "threshold_shift_of_all_cells_V": {"mean": -0.654, "standard_error": 0.082, "cells": 128, "mean_from_the_stack_with_no_layer": -0.389}, "r2SCAN": {"vacuum_step_hafnia_less_silica_eV": 0.235, "slab_gap_eV": 3.917, "highest_filled_state_shares": {"O": 0.95, "Si": 0.0, "Hf": 0.04, "Li": 0.0, "Sc": 0.0}, "lowest_empty_state_shares": {"O": 0.66, "Si": 0.31, "Hf": 0.0, "Li": 0.03, "Sc": 0.0}, "threshold_shift_V": -2.09, "largest_force_left_eV_per_angstrom": 0.085, "dopants": {"Li": {"effective_coordination_number": 3.09, "oxygen_bond_angstrom": 1.939, "share_of_its_oxygens_on_Si": 0.64, "share_of_its_oxygens_on_Hf": 0.29}, "Sc": {"effective_coordination_number": 4.58, "oxygen_bond_angstrom": 2.064, "share_of_its_oxygens_on_Si": 0.39, "share_of_its_oxygens_on_Hf": 0.61}}, "Si_O_Si_bridges": 42, "oxygens_on_one_Si": 12, "O_O_bonds": 0}, "structure_from_the_learned_potentials": {"cell_angstrom": [10.5, 10.5, 28.0], "elements": "O O O O O O O O O O Si O O Si O Si O Si Si Si O O Si O Si Si O O O O O O O O O Si Si Si Si O O O O Si Si Si Si O O O O O O Si O Si Si Si O Si Si O O O Si O O O O O O O Hf O O Hf O O O Hf Hf O Hf O Hf Hf Hf Hf O Hf O O Hf O O O Hf Hf Hf O O O O O O O O O O O O Hf Hf O Hf Hf O O O Hf O O Hf O O O O O Hf O O O O O O Hf O O Hf O O O O Hf O Li Li O Sc O O O Li Li O Sc Sc O O Sc", "tags": "0000001010011001100101110011100000010111111100110101001010111010101111111112112222111122112121221122222111122212112212111111212121221221221122221111111111111111", "positions_angstrom": [[5.554, 1.892, 6.141], [6.562, 4.452, 5.632], [10.26, 9.547, 7.578], [0.335, 1.472, 8.697], [4.855, 10.169, 7.505], [3.696, 0.195, 5.164], [1.15, 3.052, 12.231], [0.95, 10.071, 5.251], [10.384, 6.494, 13.034], [6.982, 8.707, 7.606], [5.445, 3.518, 6.435], [2.784, 8.399, 12.991], [3.384, 9.528, 10.576], [2.313, 3.588, 6.068], [0.058, 5.784, 7.844], [4.319, 6.539, 9.548], [7.842, 8.716, 14.762], [0.138, 5.9, 6.229], [1.889, 1.726, 8.3], [3.772, 8.511, 11.782], [4.656, 7.613, 8.41], [2.781, 6.057, 9.001], [0.522, 0.601, 15.534], [7.84, 3.832, 9.754], [2.177, 0.62, 5.624], [10.296, 10.442, 8.906], [6.397, 3.63, 11.917], [8.608, 5.258, 11.66], [9.823, 10.186, 12.241], [8.821, 9.131, 5.547], [3.919, 3.954, 5.977], [5.776, 3.847, 8.025], [0.394, 7.495, 5.879], [2.238, 0.575, 7.233], [6.264, 9.827, 5.365], [5.885, 10.309, 11.208], [7.304, 8.705, 5.992], [5.012, 2.77, 11.903], [1.127, 5.679, 9.235], [9.701, 0.659, 14.613], [8.927, 10.157, 9.691], [0.555, 4.518, 14.817], [4.147, 7.116, 11.045], [2.152, 4.048, 11.581], [7.601, 5.665, 6.075], [6.919, 4.729, 8.829], [8.832, 9.534, 11.198], [5.164, 9.3, 12.315], [7.612, 5.646, 7.697], [5.671, 5.585, 9.631], [9.173, 5.46, 5.628], [7.406, 10.167, 11.711], [2.057, 3.175, 7.616], [10.387, 9.056, 6.035], [1.001, 9.872, 9.841], [5.102, 0.3, 6.021], [1.127, 5.725, 13.837], [5.566, 8.991, 8.371], [1.519, 4.282, 10.03], [2.213, 0.146, 10.611], [7.988, 3.75, 11.427], [7.103, 7.134, 5.538], [9.933, 6.925, 17.005], [1.957, 2.213, 5.202], [9.651, 6.506, 11.587], [1.336, 4.87, 5.718], [5.911, 9.544, 9.811], [8.834, 7.906, 11.323], [5.358, 1.334, 11.135], [0.24, 6.469, 10.342], [2.737, 1.443, 9.638], [8.838, 2.531, 11.997], [7.269, 1.658, 15.62], [0.206, 1.54, 16.847], [6.822, 8.402, 18.088], [1.345, 7.26, 21.303], [4.084, 10.18, 15.022], [1.585, 1.604, 14.745], [8.345, 5.894, 22.779], [10.095, 4.595, 22.408], [4.847, 2.011, 21.306], [4.847, 5.891, 22.775], [0.894, 8.326, 17.446], [8.134, 4.815, 18.248], [1.396, 3.397, 16.368], [6.696, 6.346, 18.458], [6.593, 9.844, 22.405], [6.598, 4.598, 22.406], [5.047, 5.237, 17.582], [6.662, 10.268, 18.734], [6.594, 8.371, 21.013], [7.318, 6.423, 16.457], [1.344, 2.009, 21.307], [8.485, 7.079, 19.281], [1.344, 8.7, 22.828], [8.343, 0.642, 22.783], [3.073, 0.633, 18.743], [9.896, 5.712, 18.763], [10.093, 9.845, 22.406], [3.096, 3.121, 21.022], [10.095, 3.121, 21.02], [8.342, 8.701, 22.825], [4.848, 3.451, 22.832], [3.751, 3.618, 11.166], [1.794, 6.778, 14.832], [4.857, 7.076, 19.253], [2.923, 1.697, 17.034], [4.842, 0.642, 22.778], [10.095, 8.371, 21.016], [3.095, 8.372, 21.016], [4.587, 2.227, 19.115], [8.344, 7.259, 21.301], [3.101, 8.309, 14.986], [1.186, 9.597, 15.731], [4.844, 7.26, 21.301], [3.096, 4.595, 22.408], [1.322, 1.826, 19.261], [1.346, 5.89, 22.776], [4.926, 7.66, 14.828], [3.736, 1.664, 14.978], [9.681, 9.494, 17.653], [3.264, 3.651, 15.6], [10.213, 0.667, 18.699], [2.841, 7.645, 17.074], [8.346, 3.452, 22.833], [8.338, 1.249, 19.13], [10.092, 5.842, 20.82], [5.434, 2.255, 16.148], [8.345, 2.009, 21.308], [4.746, 10.117, 18.591], [1.344, 3.449, 22.836], [3.087, 0.593, 20.822], [6.657, 0.775, 14.04], [3.095, 5.844, 20.822], [10.091, 0.593, 20.823], [3.227, 6.238, 18.499], [4.844, 8.699, 22.829], [6.592, 0.593, 20.822], [4.318, 3.361, 17.482], [8.1, 3.41, 15.394], [1.342, 0.641, 22.78], [6.597, 5.843, 20.818], [6.598, 3.122, 21.019], [3.093, 9.846, 22.406], [10.454, 4.312, 17.419], [5.646, 6.165, 15.624], [8.005, 1.068, 12.796], [7.257, 0.128, 16.872], [8.219, 8.343, 16.633], [4.418, 2.417, 13.325], [2.171, 5.316, 12.603], [1.507, 9.808, 18.658], [9.391, 9.368, 13.918], [3.521, 3.758, 9.254], [1.9, 0.602, 12.074], [0.246, 1.477, 12.789], [8.81, 4.96, 16.221], [1.259, 6.911, 19.056], [2.559, 4.393, 17.951], [6.025, 9.326, 14.352]]}, "structure_after_r2SCAN": {"cell_angstrom": [10.5, 10.5, 28.0], "elements": "O O O O O O O O O O Si O O Si O Si O Si Si Si O O Si O Si Si O O O O O O O O O Si Si Si Si O O O O Si Si Si Si O O O O O O Si O Si Si Si O Si Si O O O Si O O O O O O O Hf O O Hf O O O Hf Hf O Hf O Hf Hf Hf Hf O Hf O O Hf O O O Hf Hf Hf O O O O O O O O O O O O Hf Hf O Hf Hf O O O Hf O O Hf O O O O O Hf O O O O O O Hf O O Hf O O O O Hf O Li Li O Sc O O O Li Li O Sc Sc O O Sc", "tags": "0000001010011001100101110011100000010111111100110101001010111010101111111112112222111122112121221122222111122212112212111111212121221221221122221111111111111111", "positions_angstrom": [[5.554, 1.892, 6.141], [6.562, 4.452, 5.632], [10.26, 9.547, 7.578], [0.335, 1.472, 8.697], [4.855, 10.169, 7.505], [3.696, 0.195, 5.164], [1.199, 3.178, 12.299], [0.95, 10.071, 5.251], [10.38, 6.599, 13.008], [6.982, 8.707, 7.606], [5.445, 3.518, 6.435], [2.816, 8.547, 13.026], [3.382, 9.605, 10.608], [2.313, 3.588, 6.068], [0.058, 5.784, 7.844], [4.331, 6.57, 9.589], [7.766, 9.054, 14.897], [0.138, 5.9, 6.229], [1.889, 1.726, 8.3], [3.798, 8.6, 11.817], [4.656, 7.613, 8.41], [2.773, 6.1, 9.06], [0.509, 0.922, 15.618], [7.867, 3.859, 9.749], [2.177, 0.62, 5.624], [10.296, 10.442, 8.906], [6.379, 3.722, 11.866], [8.545, 5.409, 11.612], [9.748, 10.354, 12.316], [8.821, 9.131, 5.547], [3.919, 3.954, 5.977], [5.776, 3.847, 8.025], [0.394, 7.495, 5.879], [2.238, 0.575, 7.233], [6.264, 9.827, 5.365], [5.848, 10.414, 11.182], [7.304, 8.705, 5.992], [4.978, 2.887, 11.893], [1.095, 5.747, 9.262], [9.68, 0.954, 14.696], [8.933, 10.229, 9.71], [0.618, 4.716, 14.831], [4.194, 7.208, 11.065], [2.154, 4.186, 11.614], [7.601, 5.665, 6.075], [6.919, 4.729, 8.829], [8.804, 9.673, 11.246], [5.182, 9.414, 12.324], [7.612, 5.646, 7.697], [5.682, 5.609, 9.631], [9.173, 5.46, 5.628], [7.374, 10.347, 11.683], [2.057, 3.175, 7.616], [10.387, 9.056, 6.035], [1.006, 9.874, 9.835], [5.102, 0.3, 6.021], [1.149, 5.914, 13.844], [5.566, 8.991, 8.371], [1.459, 4.355, 10.064], [2.183, 0.19, 10.628], [7.976, 3.876, 11.426], [7.103, 7.134, 5.538], [9.906, 7.337, 17.143], [1.957, 2.213, 5.202], [9.621, 6.636, 11.586], [1.336, 4.87, 5.718], [5.894, 9.601, 9.801], [8.818, 8.047, 11.353], [5.287, 1.432, 11.133], [0.191, 6.575, 10.319], [2.724, 1.471, 9.641], [8.849, 2.705, 12.054], [7.252, 1.974, 15.641], [0.212, 1.893, 16.908], [6.81, 8.829, 18.254], [1.328, 7.685, 21.416], [4.021, 10.47, 15.048], [1.594, 1.825, 14.769], [8.327, 6.319, 22.892], [10.078, 5.02, 22.521], [4.83, 2.436, 21.419], [4.83, 6.316, 22.888], [0.862, 8.738, 17.609], [8.11, 5.208, 18.411], [1.38, 3.754, 16.484], [6.663, 6.756, 18.619], [6.576, 10.269, 22.518], [6.58, 5.023, 22.519], [5.039, 5.61, 17.699], [6.629, 10.7, 18.848], [6.576, 8.796, 21.126], [7.274, 6.816, 16.628], [1.327, 2.434, 21.42], [8.479, 7.479, 19.389], [1.326, 9.125, 22.941], [8.325, 1.067, 22.896], [3.058, 1.066, 18.858], [9.888, 6.116, 18.882], [10.075, 10.27, 22.519], [3.078, 3.546, 21.135], [10.078, 3.546, 21.133], [8.324, 9.126, 22.938], [4.831, 3.876, 22.946], [3.73, 3.745, 11.134], [1.78, 7.012, 14.816], [4.816, 7.472, 19.353], [2.909, 2.061, 17.109], [4.824, 1.067, 22.891], [10.078, 8.796, 21.129], [3.077, 8.797, 21.129], [4.559, 2.654, 19.196], [8.327, 7.684, 21.414], [3.037, 8.575, 15.055], [1.142, 9.905, 15.837], [4.826, 7.685, 21.414], [3.079, 5.02, 22.521], [1.296, 2.266, 19.354], [1.328, 6.315, 22.89], [4.872, 7.964, 14.956], [3.713, 1.969, 15.045], [9.657, 9.915, 17.777], [3.252, 3.97, 15.661], [10.191, 1.098, 18.808], [2.763, 7.962, 17.13], [8.328, 3.877, 22.946], [8.326, 1.684, 19.232], [10.075, 6.267, 20.934], [5.419, 2.591, 16.177], [8.328, 2.434, 21.421], [4.719, 10.532, 18.692], [1.327, 3.874, 22.949], [3.07, 1.018, 20.935], [6.63, 1.06, 14.07], [3.078, 6.269, 20.935], [10.073, 1.018, 20.936], [3.201, 6.606, 18.598], [4.827, 9.124, 22.942], [6.575, 1.018, 20.935], [4.322, 3.739, 17.515], [8.083, 3.739, 15.539], [1.324, 1.066, 22.893], [6.579, 6.268, 20.931], [6.58, 3.547, 21.132], [3.076, 10.272, 22.519], [10.432, 4.725, 17.49], [5.591, 6.522, 15.832], [7.95, 1.256, 12.798], [7.232, 0.532, 16.977], [8.192, 8.731, 16.79], [4.371, 2.626, 13.325], [2.184, 5.48, 12.595], [1.497, 10.234, 18.781], [9.294, 9.675, 14.049], [3.354, 3.842, 9.266], [1.802, 0.685, 12.057], [0.228, 1.643, 12.847], [8.706, 5.305, 16.416], [1.248, 7.318, 19.181], [2.558, 4.772, 18.002], [5.951, 9.616, 14.422]]}, "run_times": ["melt and quench of 2 cells with the learned potential PET-MAD, 64 runs (160 atoms): 2,253 to 5,041 s each on 4 vCPUs (AMD EPYC, Intel Xeon).", "r²SCAN relaxation, 128 runs (160 atoms): 98 to 742 s each on 16 vCPUs (AMD EPYC, Intel Xeon).", "HSE06 single point, 4 runs (160 atoms): 437 to 565 s each on 16 vCPUs (AMD EPYC)."]}